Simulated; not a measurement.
{"property": "core-level binding energies and their shifts (XPS)", "molecule": "Ir(acac)3", "molecule_name": "tris(acetylacetonato)iridium", "structure_from": "One conformer of a single free molecule, which r²SCAN+rVV10 in our DFT code relaxed from the learned potential OrbMol's. Some such vapours are largely dimers, and some of these compounds may never have been made.", "series": ["Core levels of compounds of Ir, as free molecules, changing the ligands", "Core levels of the compounds M(acac)3, as free molecules, changing the central atom M"], "definition": "A binding energy is the energy that takes one electron out of that atom's core shell, with the other electrons relaxed and the nuclei held, as in the main line of an X-ray photoelectron spectrum (XPS). It counts from the vacuum level. A shift is this line less the other, so that a positive one is a higher binding energy. Its initial-state part is the change in the depth of the shell's Kohn–Sham level without a hole, and its final-state part is the rest, which is negative where the hole is better screened. Satellites, multiplets and vibrations are left out.", "method": "Plane-wave PAW DFT in VASP 6.6.1, in r²SCAN, HSE06, RPBE and PBEsol, all on that one structure, with a cutoff of 450 eV, real-space projectors, Gaussian smearing of 0.05 eV and a cube 20 Å wide, with the Coulomb kernel cut off. The PAW files are Ir, C, O and H. Each energy is the difference of two self-consistent total energies, with and without the hole (ΔSCF). The hole is spherical and has no spin, and the rest of the core is frozen. The runs have no spin. The electron leaves the molecule. With a hole the bands' fillings are held, with few or no empty bands, so VASP's warnings of too few bands and of their order are expected. The energy is minimised until a step gains under 3 meV, or for at most 40 steps (twice, if those still gain over 30), in PBEsol from the ground state's orbitals, and then in each other functional from the last one's. That aims at the state which grows out of the ground state, though where the hole pulls an empty level down, electrons can drift into it. Charges are Bader's, from critic2, and count the hole's own. They're only a rough guide to a shift, since a hole makes its atom's basin swell, and the border between two atoms of one element moves easily.", "scale": "The calculation gives only differences, so each functional is made to match one measured line of each element, which no shift depends on: Ir 4f7/2 at 60.8 eV from the Fermi level in iridium (as given by the X-Ray Data Booklet), with HSE06 made to match r²SCAN on Ir(acac)3 gas instead; C 1s at 290.84 eV in CH4 gas (as given by Wang and Chong, 2025); O 1s at 539.9 eV in H2O gas (as given by Ozaki et al., 2016). ", "known_errors": "Our lab check was on free molecules. r²SCAN missed 90 measured shifts between two gases or two atoms of one by 0.14 eV on average, or 7% of their mean size (HSE06 by 0.16 eV, RPBE by 0.21 eV and PBEsol by 0.17 eV), and by 0.8 at most, and had the right sign in 86 of the 86 of 0.2 eV or more. That met our own marks. It didn't cover all of this molecule's elements. A transition metal's own line in a compound is less sure: r²SCAN missed 6 measured shifts of Ti, Cr, Fe and Co between gases by 0.45 eV on average, or 18% (HSE06 by 0.30 eV). The scale of Ir is set in a metallic crystal, and carries over to other materials less well. On such scales r²SCAN's binding energies of gases were off from measurements by -0.1 to +0.1 eV for Sn, -1.2 to -0.3 eV for Ti, -1.1 to -0.3 eV for Cr, +0.3 to +0.4 eV for Fe and +0.2 to +0.9 eV for Co (at most 0.3%), and no other element was tested. A distance between such a line and another element's has that error too, and shifts between like compounds should be surer. On the molecules by which we chose the PAW files, r²SCAN's shifts differed on average from those of all-electron PySCF, whose whole core relaxes, by 0.05 eV for C (1%; 10 molecules; 0.03 eV in the final-state part alone) and 0.03 eV for O (2%; 8 molecules; 0.05 eV in the final-state part alone). No all-electron calculation has tested the frozen core of Ir. A line also depends on its structure: bonds 0.02 Å shorter moved one molecule's Hf 4f by 0.22 eV.", "lines": [{"line": "Ir 4f7/2", "atom": "Ir1", "which_is": "Ir bonded to 6 O", "atoms_like_it_with_itself": 1, "bond_lengths_ang": {"O": [2.0, 2.0, 2.0, 2.0, 2.0, 2.0]}, "binding_energy_eV": {"r²SCAN": 67.27, "HSE06": 67.27, "RPBE": 67.06, "PBEsol": 67.12}, "in_r²SCAN": {"bader_charge_without_and_with_the_hole_e": [1.57, 1.53]}}, {"line": "C 1s", "atom": "C2", "which_is": "C bonded to 3 H and C", "atoms_like_it_with_itself": 6, "bond_lengths_ang": {"H": [1.09, 1.09, 1.09], "C": [1.5]}, "binding_energy_eV": {"r²SCAN": 290.35, "HSE06": 290.42, "RPBE": 290.27, "PBEsol": 290.35}, "shifts": [{"from": "free CH4's C bonded to 4 H", "eV": {"r²SCAN": -0.49, "HSE06": -0.42, "RPBE": -0.57, "PBEsol": -0.49}, "initial-state_part_in_r²SCAN_eV": 0.48, "final-state_part_in_r²SCAN_eV": -0.97}], "in_r²SCAN": {"bader_charge_without_and_with_the_hole_e": [0.05, -1.12]}}, {"line": "C 1s", "atom": "C3", "which_is": "C bonded to O and 2 C", "atoms_like_it_with_itself": 6, "bond_lengths_ang": {"O": [1.28], "C": [1.4, 1.5]}, "binding_energy_eV": {"r²SCAN": 291.52, "HSE06": 291.82, "RPBE": 291.25, "PBEsol": 291.48}, "shifts": [{"from": "free CH4's C bonded to 4 H", "eV": {"r²SCAN": 0.68, "HSE06": 0.98, "RPBE": 0.41, "PBEsol": 0.64}, "initial-state_part_in_r²SCAN_eV": 2.65, "final-state_part_in_r²SCAN_eV": -1.97}], "in_r²SCAN": {"bader_charge_without_and_with_the_hole_e": [0.73, -0.4]}}, {"line": "O 1s", "atom": "O4", "which_is": "O bonded to C and Ir", "atoms_like_it_with_itself": 6, "bond_lengths_ang": {"C": [1.28], "Ir": [2.0]}, "binding_energy_eV": {"r²SCAN": 536.95, "HSE06": 536.92, "RPBE": 536.87, "PBEsol": 537.11}, "shifts": [{"from": "free H2O's O bonded to 2 H", "eV": {"r²SCAN": -2.95, "HSE06": -2.98, "RPBE": -3.03, "PBEsol": -2.79}, "initial-state_part_in_r²SCAN_eV": 0.08, "final-state_part_in_r²SCAN_eV": -3.03}], "in_r²SCAN": {"bader_charge_without_and_with_the_hole_e": [-1.1, -0.68]}}, {"line": "C 1s", "atom": "C5", "which_is": "C bonded to H and 2 C", "atoms_like_it_with_itself": 3, "bond_lengths_ang": {"H": [1.08], "C": [1.4, 1.4]}, "binding_energy_eV": {"r²SCAN": 289.22, "HSE06": 289.26, "RPBE": 289.1, "PBEsol": 289.29}, "shifts": [{"from": "free CH4's C bonded to 4 H", "eV": {"r²SCAN": -1.62, "HSE06": -1.58, "RPBE": -1.74, "PBEsol": -1.55}, "initial-state_part_in_r²SCAN_eV": 0.11, "final-state_part_in_r²SCAN_eV": -1.73}], "in_r²SCAN": {"bader_charge_without_and_with_the_hole_e": [0.04, -1.29]}}], "agreement_of_the_functionals": {"shifts_whose_sign_they_agree_on": 4, "shifts_whose_sign_they_disagree_on": 0, "their_mean_span": "0.29 eV, or 20% of the shifts' mean size"}, "structure": {"about": "In Å. The atoms with lines are numbered.", "atoms": ["Ir1 0.00 0.00 0.00", "C2 3.24 -0.27 2.74", "C3 1.85 -0.08 2.22", "O4 1.75 -0.21 0.95", "C5 0.80 0.19 3.11", "C 2.19 -0.11 -3.64", "C 1.51 0.43 -2.42", "O 0.97 -0.46 -1.69", "C 1.52 1.81 -2.17", "C 0.95 2.49 -1.10", "C 1.07 3.99 -1.02", "O 0.30 1.98 -0.13", "H 2.65 0.68 -4.24", "H 2.96 -0.82 -3.34", "H 1.47 -0.65 -4.25", "H 2.03 2.42 -2.91", "H 1.62 4.40 -1.86", "H 1.57 4.26 -0.08", "H 0.07 4.43 -0.98", "C -1.52 0.69 3.91", "C -0.55 0.40 2.80", "O -1.08 0.37 1.64", "H -1.04 0.71 4.89", "H -2.01 1.64 3.72", "H -2.30 -0.07 3.91", "H 1.07 0.26 4.15", "H 3.60 -1.26 2.46", "H 3.29 -0.16 3.82", "H 3.90 0.46 2.28", "C -1.31 -4.04 0.12", "C -1.29 -2.58 -0.19", "O -0.26 -1.97 0.27", "C -2.33 -2.01 -0.93", "C -2.48 -0.67 -1.31", "C -3.68 -0.26 -2.11", "O -1.68 0.29 -1.05", "H -0.41 -4.51 -0.29", "H -2.19 -4.54 -0.29", "H -1.28 -4.19 1.20", "H -3.12 -2.68 -1.24", "H -4.22 0.52 -1.57", "H -3.36 0.18 -3.06", "H -4.35 -1.09 -2.31"]}, "run_times": ["the ground state of a molecule in VASP, in PBEsol and then RPBE and then r²SCAN and then HSE06 (43 atoms): 646 s on 16 vCPUs (AMD EPYC).", "a core hole of a molecule in VASP, in PBEsol and then RPBE and then r²SCAN and then HSE06, 5 runs (43 atoms): 559 to 741 s each on 16 vCPUs (AMD EPYC)."]}